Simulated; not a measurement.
{"formula": "CsPaO3", "space_group": "Pm-3m", "property": "relaxed structure and formation energy", "method": {"name": "r²SCAN", "program": "dft", "known_error": "On compounds of Pa to Cm in our tests, with or without rVV10, it missed over 50 measured formation enthalpies by 0.07 to 0.08 eV per atom and 147 volumes by 2.2% on average."}, "notes": ["A learned potential took the relaxation's first steps, and DFT finished it. No distortion of lower symmetry was looked for, except any that an order of spins or orbitals brings, so the crystal may be unstable against one.", "The values with spin–orbit coupling rest on a further run, with no atom moved. All the others leave it out. With Pa to Cm we haven't tested the coupling's effect on the formation energy against measurement, and it can differ much between functionals and between programs.", "The hull is built from a list of measured and predicted phases of these elements, in the same method. Most of those were relaxed by a learned potential and then loosely by DFT, which in a few left the potential's cell as it was.", "In our tests the cohesive energies of Th to Cm missed by up to 1 eV per atom.", "The formation energy is relative to bcc Cs, tetragonal Pa and O₂ molecules.", "Few compounds of Pa have been made, so a missing competing phase is likelier than usual.", "The relaxed crystal is itself among the listed phases, one from the Materials Project.", "Protactinium has no stable isotope, so this crystal is radioactive.", "Where empty 5f levels set the gap, that in r²SCAN can be far narrower than a hybrid functional's, and we haven't tested it against measurement.", "With spin–orbit coupling a gap in r²SCAN is usually too narrow, so it needn't be nearer the real one than the gap without."], "structure": {"cell": {"a": 4.43}, "sites": [["Cs", "1a", 0, 0, 0], ["Pa", "1b", 0.5, 0.5, 0.5], ["O", "3c", 0, 0.5, 0.5]], "relaxed_in": "r²SCAN", "before_relaxation": {"source": "a calculated one from the Materials Project", "space_group": "Pm-3m", "cell": {"a": 4.43}, "sites": [["Cs", "1a", 0, 0, 0], ["Pa", "1b", 0.5, 0.5, 0.5], ["O", "3c", 0, 0.5, 0.5]]}}, "values": {"formation_energy_eV_per_atom": -3.298, "energy_above_hull_meV_per_atom": 5, "cohesive_energy_eV_per_atom": 6.41, "band_gap_eV": 3.21, "gap_is_direct": false, "least_direct_gap_eV": 3.32, "density_g_per_cm3": 7.87, "volume_Å3_per_atom": 17.39, "magnetic_order": "none", "formation_energy_with_spin_orbit_eV_per_atom": -3.317, "band_gap_with_spin_orbit_eV": 2.55, "least_direct_gap_with_spin_orbit_eV": 2.88, "dimensions_of_bonding": 3, "is_polar": false, "nearest_neighbours_Å": {"Pa–O": 2.21, "Cs–O": 3.13}, "neighbours": {"Cs": "12 O at 3.13 Å [CsO₁₂ cuboctahedron]", "Pa": "6 O at 2.21 Å [PaO₆ octahedron]", "O": "2 Pa at 2.21 Å (180° apart) and 4 Cs at 3.13 Å"}, "shortest_distances_of_other_pairs_Å": {"Cs–Pa": 3.84}, "lowest_mixture_of_other_formulas": [{"formula": "Cs4Pa3O10", "space_group": "I4/mmm", "share_of_atoms": 0.425, "formation_energy_eV_per_atom": -3.025, "structure_is_from": "Alexandria"}, {"formula": "CsPa4O10", "space_group": "I4/mmm", "share_of_atoms": 0.375, "formation_energy_eV_per_atom": -3.655, "structure_is_from": "Alexandria"}, {"formula": "Cs3PaO4", "space_group": "Amm2", "share_of_atoms": 0.2, "formation_energy_eV_per_atom": -2.545, "structure_is_by_analogy": true}], "energy_above_that_mixture_meV_per_atom": -133}, "notes_on_the_results": {"notes": ["Through its 6 O, Pa shares corners with 6 Pa (Pa–O–Pa 180°). That count leaves out Cs.", "The crystal lies 5 meV per atom above another structure of this formula, one from our own calculations in space group Fd-3m. That structure has a formation energy of −3.303 eV per atom and 20.0 Å³ per atom, and is listed with 20 atoms in its primitive cell. On its own mesh of k-points, that structure's gap is 3.3 eV in r²SCAN.", "No moments survive from a start with parallel spins.", "The band gap is indirect, from Γ to R. The least direct gap lies at Γ."]}, "run_times": {"relaxation_and_ground_state": ["r²SCAN single point, 3 runs (5 atoms): from 2 s (5×5×5 k-mesh) to 5 s (5×5×5 k-mesh, spin-polarised) on 4 vCPUs, summing to 11 s.", "r²SCAN relaxation (5 atoms, 5×5×5 k-mesh, 5 steps): 4 s on 4 vCPUs (AMD EPYC 9R45).", "r²SCAN single point with band energies, 2 runs (5 atoms, 5×5×5 k-mesh): 3 s (bands at 13 k-points) and 4 s (bands at 49 k-points) on 4 vCPUs (Intel Xeon).", "r²SCAN+SOC single point with band energies, 2 runs (5 atoms, 5×5×5 k-mesh): 17 s (with a search for the band edges over many further k-points) and 21 s (bands at 9 k-points) on 4 vCPUs (Intel Xeon).", "Together these used 4.0 vCPU-minutes."]}}